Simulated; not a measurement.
{"formula": "SiS", "space_group": "Cmc2_1", "property": "effective masses", "method": {"name": "r²SCAN+rVV10 without spin–orbit coupling or phonons, as the bare bands' conductivity masses, averaged over each edge's carriers at 300 K", "program": "The DFT code and BoltzTraP2 26.3.1"}, "notes": ["The layers lie in the ac plane.", "A carrier's mass is the harmonic mean over directions.", "The distance to the next band is the least at one k-point, among the states within 0.1 eV of the edge.", "Coordinates of k are in the reciprocal axes of the conventional cell."], "caution": "Some of these results are doubtful; see the notes after them.", "structure": {"cell": {"a": 3.315, "b": 13.579, "c": 3.934}, "sites": [["Si", "4a", 0, 0.0483, 0], ["S", "4a", 0, 0.3506, 0.4758]], "relaxed_in": "r²SCAN+rVV10", "starting_structure": "a calculated one from the Alexandria database"}, "values": {"electron_mass_mₑ": 0.32, "electron_masses_by_direction_mₑ": {"along c": 0.14, "along a": 0.58, "along b": 2.7}, "electron_mass_within_layers_mₑ": 0.22, "electron_density_of_states_mass_mₑ": 0.57, "effective_density_of_conduction_states_at_300_K_per_cm3": 1.1e+19, "conduction_bottom_at": "Γ", "distance_to_the_next_conduction_band_eV": 1.71, "hole_mass_mₑ": 0.46, "hole_masses_by_direction_mₑ": {"along c": 0.19, "along b": 0.94, "along a": 3.6}, "hole_mass_within_layers_mₑ": 0.36, "hole_density_of_states_mass_mₑ": 1.0, "effective_density_of_valence_states_at_300_K_per_cm3": 2.5e+19, "valence_top_at": "zone-boundary point k = (0, 1, 0)", "distance_to_the_next_valence_band_eV": 1.95}, "ground_state": {"method": "r²SCAN+rVV10", "program": "dft", "energy_above_hull_meV_per_atom": 76, "magnetic_order": "none"}, "notes_on_the_results": {"notes": ["The gap of these bands, 0.32 eV, is well under HSE06's with spin–orbit coupling, 0.83, so a light band's mass is probably too light.", "The remaining notes are on the crystal's structure and ground state.", "In r²SCAN+rVV10, a gap as narrow as this crystal's is often half the real one, or less."], "on_the_method": {"known_error": "These bands' gap is far from HSE06's, which our tests don't cover, and a light band's mass can then be off by a factor of two or more."}}, "run_times": {"this_property": ["r²SCAN+rVV10 single point with band energies, 5 runs (4 atoms, 280 k-points): from 6 s (bands at 253 k-points) to 9 s (bands at 133 k-points) on 4 vCPUs (AMD EPYC), summing to 40 s.", "BoltzTraP2, band interpolation and Boltzmann transport (4 atoms, 2 bands, 483 irreducible k-points): 6 s on 4 vCPUs (Intel Xeon).", "Together these used 3.1 vCPU-minutes."]}}